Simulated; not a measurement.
{"material": "amorphous Si₆₄C₂₀H₈N₈ at 2.433 g/cm³", "nominal_atomic_percent": {"C": 20.0, "H": 8.0, "N": 8.0, "Si": 64.0}, "how_its_cells_were_made": "Learned potentials (NEPs) cooled 6 melts of about 105 atoms (starting temperature 3200 to 3500 K) at 7.2 to 28 K/ps, at the stated density. Of several coolings of each, the amorphous one of lowest energy was annealed by the learned potential PET-MAD. The amorphous ones were 6 from the NEP fitted to PBEsol. VASP, in r²SCAN+rVV10 without spin, then relaxed each glass's atoms at 0 K. Springs hindered gas molecules from forming while it was hot. The density is an input. So fast a quench leaves far more dangling bonds than a real film has, and the composition may really crystallise or unmix.", "cell": "Number 4 of 6. One cell's values scatter about the glass's.", "atoms_in_the_cell": {"C": 21, "H": 9, "N": 9, "Si": 69}, "structure": {"method": "A learned potential's quench, last relaxed in r²SCAN+rVV10 by our DFT code.", "cubic_cell_side_angstrom": 11.664, "positions_angstrom": {"C": [[8.72, 1.05, 7.36], [9.68, 5.62, 1.12], [4.54, 11.08, 10.81], [9.12, 8.0, 11.24], [5.83, 2.08, 0.36], [6.71, 4.78, 1.43], [0.0, 3.3, 0.11], [10.27, 3.3, 2.84], [10.07, 3.35, 9.07], [0.29, 10.01, 9.34], [1.58, 0.86, 10.68], [8.15, 5.3, 10.27], [1.69, 3.69, 9.14], [3.06, 3.24, 0.24], [11.36, 6.01, 10.28], [2.91, 11.22, 8.38], [3.82, 6.13, 1.14], [7.64, 7.62, 2.35], [10.22, 0.72, 10.29], [5.25, 4.63, 10.42], [8.02, 2.0, 2.63]], "H": [[5.51, 7.39, 6.64], [5.11, 4.06, 7.72], [2.68, 5.56, 10.55], [11.61, 10.41, 5.28], [4.16, 10.27, 2.03], [7.1, 9.61, 0.53], [7.94, 0.23, 0.24], [6.67, 6.94, 4.8], [6.46, 2.44, 6.87]], "N": [[5.85, 0.26, 8.15], [10.51, 0.66, 3.95], [0.09, 0.89, 8.07], [4.2, 2.01, 9.57], [8.26, 5.14, 3.81], [7.1, 2.54, 9.44], [8.7, 2.85, 0.08], [10.46, 0.87, 1.13], [6.3, 7.17, 11.6]], "Si": [[8.76, 9.04, 9.69], [4.02, 11.58, 4.77], [1.97, 9.0, 6.31], [5.53, 9.69, 4.89], [1.95, 6.24, 1.58], [0.64, 7.22, 11.48], [9.57, 4.35, 7.5], [1.51, 3.45, 7.22], [6.66, 5.51, 11.27], [2.01, 2.77, 3.26], [5.56, 0.24, 0.63], [7.24, 2.98, 1.2], [8.44, 10.88, 6.6], [2.59, 11.32, 6.53], [4.93, 1.83, 3.75], [7.58, 8.18, 0.58], [3.16, 9.27, 8.51], [4.79, 7.71, 0.68], [2.77, 5.01, 5.99], [10.92, 8.94, 2.78], [7.7, 10.49, 4.34], [4.9, 5.2, 8.67], [11.59, 1.41, 11.48], [8.17, 5.78, 2.15], [0.78, 5.7, 4.86], [4.43, 0.33, 9.16], [10.2, 1.47, 8.6], [8.43, 6.41, 7.2], [0.49, 6.62, 8.66], [11.58, 5.19, 6.89], [8.46, 3.56, 10.05], [5.81, 7.74, 2.99], [1.16, 11.62, 9.07], [7.0, 1.58, 7.98], [0.05, 3.69, 3.96], [9.54, 6.2, 11.05], [4.21, 2.21, 1.38], [3.28, 11.46, 1.75], [10.63, 8.83, 0.42], [6.27, 10.38, 7.35], [10.44, 10.5, 10.33], [6.24, 6.92, 7.87], [9.49, 8.65, 7.49], [9.9, 1.53, 2.6], [6.84, 0.63, 3.0], [5.58, 2.8, 10.31], [1.53, 3.76, 1.19], [11.01, 1.88, 5.16], [8.77, 8.44, 3.62], [3.95, 3.97, 4.12], [9.04, 2.55, 6.1], [3.74, 4.9, 11.42], [6.5, 8.86, 9.11], [11.56, 10.93, 3.88], [0.14, 8.81, 7.86], [8.14, 6.51, 4.9], [1.62, 9.06, 10.28], [11.64, 4.12, 10.03], [2.01, 0.35, 3.55], [4.68, 9.24, 10.42], [2.63, 2.44, 10.25], [10.17, 3.92, 1.09], [2.55, 5.4, 8.54], [1.12, 7.57, 3.55], [2.64, 11.05, 11.32], [9.13, 1.1, 0.01], [0.94, 1.29, 6.6], [5.1, 5.43, 2.42], [8.65, 3.44, 3.85]]}}, "density": {"method": "It's an input.", "g_per_cm3": 2.43}, "pressure": {"method": "The static pressure at that density, in r²SCAN+rVV10 by our DFT code.", "known_error": "It was within 1.5 GPa of VASP's in 19 films. It depends on the quench, and isn't a prediction of a deposited film's stress.", "gpa": -1.6}, "thermal_conductivity": {"method": "Calculated by the harmonic theory of Allen and Feldman, in r²SCAN+rVV10 without spin, by our plane-wave PAW DFT code. That relaxed the cell's atoms again at its volume, to 0.003 eV/Å, and found its force constants by perturbation theory, at 500 eV and the k-point (¼, ¼, ¼). They were interpolated to 4×4×4 wavevectors. The long-ranged forces of the Born charges are left out in this cell, where the filled and empty levels at that k-point, which may be a defect's, lie within 0.5 eV, and the levels there are smeared by 0.05 eV. A mode's diffusivity sums its couplings to the others by the heat flux, and we gave that sum's delta function a Gaussian's standard deviation of 1.3 meV, which is four spacings of the lower half of the modes. The modes have Bose–Einstein statistics, and the structure is frozen at every temperature. Anharmonicity, the long free paths of sound waves, any electrons' heat and a film's interfaces are left out.", "known_error": "It failed its check, and can read far too low. For 17 films of silicon nitride, silicon and carbon at room temperature, it gave a median 0.7 of the measured value, and 0.4 to 1.0 for eight in ten. It told them apart no better than one constant does. Hydrogenated silicon came out at a third of the measured value, and a bulk diamond-like carbon at under a tenth. Three carbon films read 0.8 to 1.5 at room temperature, and 0.4 to 0.9 at 100 K.", "cautions": ["Some of these results are doubtful; see the notes after them."], "at_300_k_w_per_m_k": 0.711, "along_x_y_and_z_at_300_k_w_per_m_k": [0.816, 0.689, 0.628], "by_temperature_w_per_m_k": {"100 K": 0.359, "150 K": 0.511, "200 K": 0.608, "250 K": 0.67, "300 K": 0.711, "400 K": 0.759, "500 K": 0.785, "600 K": 0.8}, "notes_on_the_results": {"cautions": ["In this cell, halving or doubling the Gaussian changes the value at 100 K by 15%."]}}, "run_times": ["r²SCAN+rVV10 relaxation, perturbation theory and Allen–Feldman sums in our DFT code (108 atoms): 679 s on 16 vCPUs (AMD EPYC)."]}